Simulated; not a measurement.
{"formula": "LaAu2Al4", "space_group": "Pnma", "property": "orbital make-up of the electronic states", "method": {"name": "r²SCAN, with Löwdin's projections of the states", "program": "our DFT code", "known_error": "In our tests on 61 crystals, our DFT code and VASP agreed within 0.05 eV on a centre and 1 point on a share nine times in ten, but another choice of orbitals often changes a share by 10 to 60% of itself, and typically moves a centre by 0.1 eV, or by 0.3 for an early metal's d and 0.7 for a metal's p."}, "notes": ["Our DFT code projects the states on free atoms' orbitals, made orthogonal by Löwdin's method, and our own script averages over energy, so counts and shares are approximate.", "A shell's centre is the mean energy of the middle 80% of its filled states, over all its element's atoms, and its marks are the means around their 10% and 90% points. Its count includes its share of the bonds, so a formally empty shell has one too.", "Energies are from the Fermi level, and states are counted down to −12 eV, or −17 for La 5d and Al 3p. A shell may have gaps between its marks, so its centre is a mean and needn't be a level. Weight in a distant band can pull a mark far out, and the centre too.", "Densities of states are of both spins, and are converged to about 5%, except beside narrow peaks and in dips. Those at the Fermi level are averaged over about 0.1 eV, so beside a steep edge they take in its tail.", "The rest of the states lies in shells that aren't named, such as most elements' outer s, or in no orbital, as between the atoms. Most metals' empty p shells aren't projected on, so their neighbours' counts and shares take in part of that weight.", "The d shell of La is wide enough to take in part of the neighbours' states, so its weight in the filled states and at the Fermi level can be too high.", "The f shell of La is empty in the free atom, so its count is mixed in from other states, and its weight in the filled states and at the Fermi level depends much on the projection.", "These states are calculated without spin–orbit coupling, which would split Au 5d."], "values": {"filled_shells": {"La 5d": {"electrons_per_atom": 2.6, "centre_eV": -2.76, "lower_mark_eV": -7.0, "upper_mark_eV": -0.5}, "La 4f": {"electrons_per_atom": 0.2, "centre_eV": -1.82, "lower_mark_eV": -5.8, "upper_mark_eV": -0.2}, "Au 5d": {"electrons_per_atom": 9.5, "centre_eV": -5.95, "lower_mark_eV": -6.9, "upper_mark_eV": -4.6}, "Al 3p": {"electrons_per_atom": 2.1, "centre_eV": -3.49, "lower_mark_eV": -7.7, "upper_mark_eV": -0.7}}, "states_at_the_fermi_level_per_eV_per_atom": 0.24, "mean_states_per_eV_per_atom_in_ranges_from_the_fermi_level": {"−1.5 to 0 eV": 0.38, "−0.3 to 0 eV": 0.28, "0 to 0.3 eV": 0.23, "0 to 1.5 eV": 0.26}, "shares_at_the_fermi_level_percent": {"Al 3p": 45, "La 5d": 25, "Au 5d": 5, "La 4f": 5, "the rest": 21}, "states_at_the_fermi_level_per_eV_per_atom_of_its_element": {"La 5d": 0.42, "La 4f": 0.084, "Au 5d": 0.042, "Al 3p": 0.19}}, "structure": {"cell": {"a": 17.45, "b": 4.423, "c": 6.913}, "sites": [["La", "4c", 0.1379, 0.25, 0.0074], ["Au", "4c", 0.2158, 0.25, 0.5264], ["Au", "4c", 0.4642, 0.25, 0.7518], ["Al", "4c", 0.0681, 0.25, 0.4796], ["Al", "4c", 0.3087, 0.25, 0.2218], ["Al", "4c", 0.316, 0.25, 0.826], ["Al", "4c", 0.4649, 0.25, 0.3352]], "relaxed_in": "r²SCAN", "starting_structure": "a calculated one from the Alexandria database"}, "ground_state": {"method": "r²SCAN", "program": "our DFT code", "energy_above_hull_meV_per_atom": 53, "magnetic_order": "none"}, "notes_on_the_results": {"notes": ["Within 1.5 eV of the Fermi level the density of states, per eV and atom and averaged over about 0.1 eV, is highest (0.63) at the upper end of that range. Within 1.5 eV of the Fermi level it is lowest (0.10) at +0.75 eV."]}, "run_times": {"this_property": ["Our DFT code, r²SCAN single point with density of states (28 atoms, 120 k-points, 600-point k-mesh for the density of states): 3.6 min on 16 vCPUs (Intel Xeon)."]}}